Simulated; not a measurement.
{"step": "Mo(NH)F* → MoF* + NH*", "face": "β-Mo₂N(001)", "about": "Part of a network of reactions for the thermal atomic layer deposition of Mo2N on itself. The slab was cut from the crystal at rev-vdW-DF2's lattice (a = 4.244, c = 7.987 Å), and is 10.3 Å thick, with its lowest 67% of atoms held and Mo and N outermost. In rev-vdW-DF2 it had the lowest surface energy of 12 endings with the film's own formula, of 8 low-index faces that aren't polar, each in its smallest cell. In rev-vdW-DF2's tests of this slab with Cl, CO and an adatom, a finer k-mesh than the energies' moved an energy of adsorption by up to 0.03 eV (1.3%), a wider cell (where the site was the same) by 0.01 eV (0.4%), and more held layers by 0.01 eV (0.6%), where the percentages are of those energies' mean size. In rev-vdW-DF2 3.5% of the bulk crystal's phonon modes are imaginary, down to 125i cm⁻¹, so it may distort, though this slab didn't. By that functional's static energies this ending would take up more N wherever the film is stable, so a lone fragment here binds to a face that would probably be partly covered. Vibrations are taken on a rigid slab, so by the reduced mass the stretch of a bond to one of its N, other than H's, can be a quarter or more too low. The film is taken to be this form of the crystal, though it may grow in another, or be amorphous.", "method": "Plane-wave PAW DFT in our DFT code. rev-vdW-DF2 made the structures and vibrations, from starts that learned potentials proposed, and r²SCAN+rVV10, optB88-vdW and RPBE are single points on those structures. optB88-vdW is close kin to rev-vdW-DF2, so their agreement shows little, and RPBE has no dispersion, so it binds large fragments too weakly. A star marks what is adsorbed. Each fragment is alone in its cell on a clean face, where a film that grows is crowded and rough. Energies are electronic, with no zero-point energy unless they say so. The slab is Mo72N36, with its lowest 72 atoms held, in a cell of 1.08 nm² by 27.5 Å, with a dipole correction. Its k-mesh is 2×2 shifted for structures and 3×3 shifted for energies, which are extrapolated from a Gaussian smearing of 0.2 eV. Each energy had a search for lower electronic states. rev-vdW-DF2's also tested for a magnet, and the other methods have spin only where it found one. Wavenumbers are with the slab held still, so by the reduced mass the stretch of a bond to one of its atoms is too low, by up to about half where that atom is much the lighter. Reactants and products are each at their lowest found, and apart, from runs that aren't among those timed here. Atoms count as bonded within 1.22 times the sum of their covalent radii plus 0.1 Å, and hollows of different stacking aren't told apart.", "search": "The learned potential PET-MAD began 18 scans and 40 guesses with the bonds half made, and refined the lowest, which it also tried at 24 other places. Another learned potential climbed from 32 copies of the lowest tops. A second search began from a low pose of Mo(NH)F* that DFT had relaxed, and DFT also tried pulling that apart. DFT tried 3 of the lowest paths, and a lower one may exist. Moves between sites and conformers are taken to be faster than the step. One calculator jumped between all these structures, which is the likely cause of any warning on its trajectory's energy.", "known_errors": ["Against 15 barriers of small molecules on Ru, Rh, Ir and NiAl, derived from measurements (three are those of functionals that match molecular beams, one of them RPBE), the mean absolute error was 0.41 eV (46% of the mean size) in rev-vdW-DF2, 0.50 (55%) in r²SCAN+rVV10, 0.35 (39%) in optB88-vdW and 0.16 (18%) in RPBE. On average rev-vdW-DF2 put the 7 from the gas 0.56 eV (77%) too low, the 5 splittings on the surface 0.29 eV (31%) too low and the 3 recombinations 0.28 eV (22%) too high. In rev-vdW-DF2, 29 differences between them of over 0.2 eV (0.87 on average) were 58% off, and 86% had the right sign. So rev-vdW-DF2 missed our pass mark (0.2 eV and 25%, with differences under 50% off and 85% right in sign). RPBE met it. Trends between faces are barely tested. No measured case had a halogen, a precursor or a large ligand, or was on Mo or a silicide.", "In all 26 whole reactions that were checked against tabulated enthalpies (of metal halides, carbonyls and RuO₄), all four methods put the way from the gaseous precursor to the film too far uphill, by a mean 1.6 to 1.9 eV a molecule (47% to 57% of the mean size). Their spread doesn't show this error, and how it's shared among the steps is unknown.", "A random 162 steps were searched again on PET-MAD alone, about three times as hard and from another seed. In rev-vdW-DF2 its top was over 0.1 eV lower (about 14% of a typical barrier) in 24, and that much higher in 11. Only 10 of the lower ones were converged saddles that lead to the products, and those were at most 0.5 eV lower.", "As a test of the program alone, VASP made r²SCAN+rVV10 single points on the same structures for 1099 steps of smaller fragments without spin. Its barriers differed from our DFT code's by a mean 0.004 eV (0.6% of their mean size), and by at most 0.03."], "outcome": "The top is a saddle that was converged on DFT's forces, with a negative curvature along its mode. DFT relaxations from its two sides gave the structures before and after it. Those could stop at 0.05 eV/Å, so either may be a shelf and no true minimum.", "top_above_the_reactants_eV": {"rev-vdW-DF2": 1.22, "r²SCAN+rVV10": 1.33, "optB88-vdW": 1.19, "RPBE": 1.16, "range": "0.17 eV, 14% of their mean size (0.14 eV without RPBE)"}, "reaction_energy_eV": {"rev-vdW-DF2": 0.44, "r²SCAN+rVV10": 0.64, "optB88-vdW": 0.47, "RPBE": 0.44, "range": "0.20 eV, 40% of their mean size (0.20 eV without RPBE)", "signs": "agree"}, "rates": {"about": "By transition-state theory, at kT/h over the highest in free energy of the top and the two sides, with no tunnelling, diffusion or count of equivalent paths. Where two fragments meet, a constant is per site, and is to be multiplied by both coverages. The adsorbate's atoms vibrate harmonically on a rigid slab, with imaginary modes and those under 50 cm⁻¹ raised to that, which understates the entropy of what is loosely bound.", "°C": [200, 300, 400], "forward": {"rev-vdW-DF2_zero_point_change_to_the_top_eV": -0.04, "rev-vdW-DF2_prefactor_over_the_top_at_300_°C_per_s": "3.9e+13", "log10_rate_constant_per_s": {"rev-vdW-DF2": [0.9, 3.2, 4.7], "r²SCAN+rVV10": [-0.2, 2.3, 4.0], "optB88-vdW": [1.3, 3.4, 5.0], "RPBE": [1.5, 3.7, 5.2], "range": [1.7, 1.4, 1.2], "range_without_RPBE": [1.5, 1.1, 1.0]}}, "backward": {"rev-vdW-DF2_zero_point_change_to_the_top_eV": -0.02, "rev-vdW-DF2_prefactor_over_the_top_at_300_°C_per_s": "8.2e+12", "log10_rate_constant_per_s": {"rev-vdW-DF2": [4.8, 6.2, 7.2], "r²SCAN+rVV10": [5.9, 7.1, 8.0], "optB88-vdW": [5.4, 6.8, 7.7], "RPBE": [5.4, 6.8, 7.7], "range": [1.1, 0.9, 0.8], "range_without_RPBE": [1.1, 0.9, 0.8]}}}, "in_rev-vdW-DF2": {"apart": {"Mo(NH)F*": "Mo to 4 Mo; F to 1 Mo; N to 1 Mo", "MoF*": "Mo to 5 Mo", "NH*": "N to 4 Mo"}, "along_the_path": {"before": {"eV_against_the_top_on_the_structures_mesh": -0.93, "parting_Mo1–N3_Å": 2.03, "bonded": "Mo to 4 Mo and 1 N; N to 2 Mo"}, "top": {"eV_against_the_top_on_the_structures_mesh": 0.0, "parting_Mo1–N3_Å": 2.77, "bonded": "Mo to 4 Mo and 1 N; N to 2 Mo"}, "after": {"eV_against_the_top_on_the_structures_mesh": -0.44, "parting_Mo1–N3_Å": 3.65, "bonded": "Mo to 4 Mo and 1 N; N to 4 Mo"}}, "at_the_top": {"bonds_to_the_slab_Å": {"Mo1–N(s)": [2.03], "Mo1–Mo(s)": [2.51, 2.7, 2.93, 3.08], "N3–Mo(s)": [2.06, 2.13]}, "own_bonds_Å": {"Mo1–F2": 1.89, "N3–H4": 1.03}, "bader_charge_e": -0.74, "bader_charges_e": {"Mo1": 0.81, "F2": -0.66, "N3": -1.26, "H4": 0.37}, "work_function_eV": {"clean": 4.15, "with_it": 4.6}, "d_band_centre_of_the_bonded_atoms_when_clean_eV": -0.3, "largest_move_of_a_slab_atom_Å": 0.46, "wavenumbers_cm-1": "300i 53 57 131 136 235 338 488 554 626 713 3371", "structure_Å": "Mo1 0.00 0.00 1.53; F2 0.34 -0.14 3.38; N3 -2.71 0.27 1.04; H4 -2.97 0.31 2.04; Mo(s) -1.89 1.59 -0.31; Mo(s) 1.14 -1.35 -0.25; N(s) -0.38 0.16 -0.45; Mo(s) -1.99 -1.31 -0.19; Mo(s) 1.23 1.66 -0.20"}}, "run_times": ["a search for a fragment's poses with the learned potential PET-MAD (112 atoms): 628 s on 16 vCPUs (AMD EPYC).", "a search for a step's saddles with the learned potential PET-MAD, 2 runs (112 atoms): 691 to 1,280 s each on 16 vCPUs (AMD EPYC, Intel Xeon).", "rev-vdW-DF2 search for a saddle and its ends in our DFT code, with the learned potential PET-MAD choosing the steps, 3 runs (112 atoms): 1,322 to 1,964 s each on 16 vCPUs (AMD EPYC, Intel Xeon).", "rev-vdW-DF2 relaxation of a slab in our DFT code (108 atoms): 56 s on 16 vCPUs (AMD EPYC).", "rev-vdW-DF2 single point on a slab in our DFT code, with a search for lower electronic states, 3 runs (108 to 112 atoms): 31 to 1,487 s each on 16 vCPUs (AMD EPYC, Intel Xeon).", "r²SCAN+rVV10 single point on a slab in our DFT code, with a search for lower electronic states, 2 runs (108 to 112 atoms): 227 to 656 s each on 16 vCPUs (AMD EPYC, Intel Xeon).", "optB88-vdW single point on a slab in our DFT code, with a search for lower electronic states, 2 runs (108 to 112 atoms): 70 to 95 s each on 16 vCPUs (AMD EPYC, Intel Xeon).", "RPBE single point on a slab in our DFT code, with a search for lower electronic states, 2 runs (108 to 112 atoms): 69 to 122 s each on 16 vCPUs (AMD EPYC, Intel Xeon).", "searches for saddles and their ends with a learned potential, and not DFT (112 atoms): 15 s on one shared H100.", "rev-vdW-DF2 force constants of an adsorbate by finite differences in our DFT code (112 atoms): 905 s on 16 vCPUs (Intel Xeon)."]}